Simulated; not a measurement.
{"formula": "BaP10", "space_group": "Cmc2_1", "property": "Seebeck coefficient against doping and temperature", "of": {"carriers": "electrons"}, "method": {"name": "Boltzmann equation at a constant relaxation time, on r²SCAN's bands with spin–orbit coupling", "program": "The DFT code and BoltzTraP2 26.3.1", "known_error": "In our only tests with gaps over 1 eV in r²SCAN, on three oxides and TiCoSb, whose gaps reach 2.2 eV, it fell short of all 14 measured coefficients, typically by a third. Our checks add no k-points between the lines that a note describes, so a value can occasionally be off by several times what they show, above all where many bands cross near an edge, as in a supercell."}, "notes": ["Each mass is that of one parabolic band with as many electrons and the same conductivity or Seebeck coefficient.", "The values without an axis are for grains of all orientations side by side.", "While one sign of carrier conducts, the coefficient depends on how the relaxation time changes with energy, and not on its length. The second set of values has scattering in proportion to the density of states, which in doped crystals missed measurements by more, nearly always falling short, and sometimes had the wrong sign.", "The highest power factor is sought among the dopings of 10¹⁷ to 10²¹ per cm³ that give the coefficient the carriers' own sign, and leave the Fermi level within 0.5 eV of the gap.", "Doping only moves the Fermi level in the static crystal's bands, which is crude at 10²¹ per cm³. Phonon drag and polarons are left out, and whether the crystal can be so doped or so heated isn't calculated.", "The remaining notes are on the crystal's structure and ground state.", "The gap in r²SCAN is typically 20 to 30% too narrow, by our tests."], "values": {"net_doping_per_cm3": [1e+18, 1e+19, 1e+20, 1e+21], "seebeck_coefficient_microvolt_per_K": {"300 K": [-649, -451, -257, -88], "600 K": [-724, -526, -328, -137], "900 K": [-753, -560, -362, -165]}, "seebeck_coefficient_with_scattering_by_density_of_states_microvolt_per_K": {"300 K": [-595, -397, -207, -76], "600 K": [-699, -501, -306, -134], "900 K": [-738, -550, -354, -165]}, "seebeck_coefficient_by_axis_microvolt_per_K": {"a": {"300 K": [-621, -423, -227, -52], "600 K": [-699, -501, -304, -125], "900 K": [-750, -558, -361, -180]}, "b": {"300 K": [-701, -503, -308, -124], "600 K": [-761, -563, -364, -161], "900 K": [-772, -579, -380, -174]}, "c": {"300 K": [-652, -454, -259, -86], "600 K": [-718, -519, -321, -125], "900 K": [-737, -544, -346, -144]}}, "conductivity_over_relaxation_time_1e18_per_ohm_m_s": {"300 K": [0.021, 0.21, 2.0, 16], "600 K": [0.016, 0.16, 1.6, 14], "900 K": [0.014, 0.14, 1.4, 12]}, "conductivity_over_relaxation_time_by_axis_1e18_per_ohm_m_s": {"a": {"300 K": [0.025, 0.25, 2.3, 13], "600 K": [0.015, 0.15, 1.5, 11], "900 K": [0.012, 0.12, 1.2, 10]}, "b": {"300 K": [0.012, 0.12, 1.3, 15], "600 K": [0.014, 0.14, 1.4, 14], "900 K": [0.014, 0.14, 1.4, 13]}, "c": {"300 K": [0.025, 0.25, 2.4, 19], "600 K": [0.019, 0.19, 1.9, 16], "900 K": [0.016, 0.15, 1.5, 13]}}, "undoped_seebeck_coefficient_microvolt_per_K": {"900 K": -76}, "undoped_seebeck_coefficient_with_scattering_by_density_of_states_microvolt_per_K": {"900 K": 206}, "undoped_seebeck_coefficient_by_axis_microvolt_per_K": {"a": {"900 K": -16}, "b": {"900 K": -162}, "c": {"900 K": -55}}, "undoped_conductivity_over_relaxation_time_1e18_per_ohm_m_s": {"900 K": 0.0015}, "undoped_conductivity_over_relaxation_time_by_axis_1e18_per_ohm_m_s": {"a": {"900 K": 0.0014}, "b": {"900 K": 0.0014}, "c": {"900 K": 0.0017}}, "undoped_carriers_of_each_sign_per_cm3": {"900 K": 5.7e+16}, "fermi_level_above_the_conduction_band_bottom_eV": {"300 K": [-0.13, -0.07, -0.01, 0.08], "600 K": [-0.32, -0.21, -0.08, 0.06], "900 K": [-0.53, -0.35, -0.17, 0.04]}, "conductivity_mass_in_electron_masses": {"300 K": [1.4, 1.4, 1.4, 1.8], "600 K": [1.8, 1.8, 1.8, 2.0], "900 K": [2.0, 2.0, 2.1, 2.3]}, "seebeck_mass_in_electron_masses": {"300 K": [3.3, 3.3, 3.3, 3.1], "600 K": [3.0, 3.0, 3.0, 2.7], "900 K": [2.6, 2.6, 2.6, 2.3]}, "highest_power_factor_over_relaxation_time_1e10_W_per_m_K2_s": {"300 K": 16, "600 K": 28, "900 K": 34}, "doping_at_that_power_factor_per_cm3": {"300 K": 3e+20, "600 K": 6e+20, "900 K": 8e+20}, "seebeck_coefficient_at_that_power_factor_microvolt_per_K": {"300 K": -164, "600 K": -178, "900 K": -184}, "gap_of_these_bands_eV": 1.46}, "structure": {"cell": {"a": 6.485, "b": 12.864, "c": 12.119}, "sites": [["Ba", "4a", 0, 0.1868, 0], ["P", "4a", 0, 0.0682, 0.4482], ["P", "4a", 0, 0.0907, 0.726], ["P", "4a", 0, 0.1879, 0.5779], ["P", "4a", 0, 0.3901, 0.4005], ["P", "4a", 0, 0.4087, 0.2234], ["P", "4a", 0, 0.4471, 0.9404], ["P", "8b", 0.2453, 0.3746, 0.8409], ["P", "8b", 0.2496, 0.0228, 0.1906]], "relaxed_in": "r²SCAN", "starting_structure": "a calculated one from the Materials Project"}, "ground_state": {"method": "r²SCAN", "program": "dft", "energy_above_hull_meV_per_atom": 0, "magnetic_order": "none"}, "notes_on_the_results": {"notes": ["The bands have a gap of 1.46 eV, against a gap of 1.47 eV without spin–orbit coupling.", "The sums count the calculated bands' states within 1.2 eV of the band edges, with BoltzTraP2's limit on the Fermi function's argument (fd._FD_XMAX) set to 60. For the second set, our script finds the mean squared velocity at each energy in bins of 0.005 meV, on up to eight randomly shifted k-meshes.", "BoltzTraP2 interpolated the bands from 357 k-points that symmetry leaves distinct, and misses further points near the edges by about 1 meV. The crystal's lattice planes lie up to 12.1 Å apart, so each k-point near a band edge was put on a line of 12 across the zone, at right angles to those planes. As a check, the sums were repeated with lines of half as many, and with a Fourier series that is smoother from one line to the next, each time with other random shifts. That changes the given tables of Seebeck coefficients and conductivities by 3% or less, with a coefficient's size taken as at least 86 μV/K and at most 500.", "At 900 K and light doping, the undoped crystal's own electrons and holes shrink the second set's values. Those values then hang on the gap.", "The undoped values hang on the gap, and the coefficient above all on the assumption that electrons and holes have the same relaxation time. At 900 K the two sets disagree even in its sign, so the bands alone don't settle it. At 900 K they hold only for a perfect crystal, since a real one's defects can outnumber so few carriers. At 300 and 600 K so few carriers cross the gap that they aren't given."]}, "run_times": {"this_property": ["r²SCAN+SOC single point with band energies, 4 runs (22 atoms, 24 k-points): from 32 s (bands at 19 k-points) to 6.7 min (bands at 204 k-points) on 16 vCPUs, summing to 11 min.", "BoltzTraP2, band interpolation and Boltzmann transport, 3 runs (22 atoms, 34 bands): from 31 s (357 irreducible k-points) to 36 s (237 irreducible k-points) on 4 vCPUs (AMD EPYC), summing to 98 s.", "Together these used 3.0 vCPU-hours."]}}